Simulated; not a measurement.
{"formula": "LiLuW2O8", "space_group": "P2/c", "property": "lattice thermal conductivity", "of": {"temperature_K": 600}, "method": {"name": "the phonons' Boltzmann equation with three-phonon, four-phonon and isotope scattering, and wave-like tunnelling between branches, on forces from r²SCAN", "program": "Our DFT code, phono3py 4.13 and FourPhonon 1.3, with our own scripts for the force constants", "known_error": "In our test of r²SCAN near 300 K on 7 crystals with such strongly damped phonons, it was typically a factor of 1.4 from the measured value, and mostly too low."}, "notes": ["The crystal is taken as perfectly ordered, and any mixing of its elements on one kind of site, as in a solid solution, would usually lower the conductivity, and greatly if their masses differ widely.", "The conductivity is a mean over directions, for the perfect lattice as it is at 0 K, whether or not that survives to this temperature.", "The force constants were fitted to the forces in 70 randomly displaced supercells, with Born charges found by perturbation theory in our DFT code with r²SCAN.", "The strongest bonds set the cubic forces' share, which says little of a loosely held atom.", "The carriers' medians are weighted by the heat that each mode carries, and that of the free path needn't be the product of the other two. These medians follow whichever modes still carry the heat, so more scattering can raise them.", "Branches are counted from the lowest at each wavevector.", "The phonons' mesh has 315 wavevectors, and a listed mode's share of the heat is that of all its equivalent wavevectors together. The modes nearest Γ also stand for the longer waves that the mesh misses, so their shares, and those of the lowest frequencies, depend on the mesh.", "Tunnelling between branches is in the conductivity, and is left out of the shares of the heat and of the medians.", "An element's sites are numbered in the order in which the structure lists them.", "Wavevectors q are in the reciprocal axes of the conventional cell.", "The values leave out spin–orbit coupling.", "The remaining notes are on the crystal's structure and ground state.", "In a wide-gap oxide of Ti, V, Nb, Ta, Mo or W, the gap in r²SCAN is typically 0 to 15% below the measured edge of absorption, by our tests."], "caution": "Some of these results are doubtful; see the notes after them.", "structure": {"cell": {"a": 4.96, "b": 5.863, "c": 10.825, "beta": 115.05}, "sites": [["Li", "2e", 0, 0.2271, 0.25], ["Lu", "2f", 0.5, 0.8178, 0.25], ["W", "4g", 0.2654, 0.32, 0.0153], ["O", "4g", 0.1575, 0.3934, 0.5983], ["O", "4g", 0.2283, 0.1258, 0.1335], ["O", "4g", 0.2809, 0.136, 0.8865], ["O", "4g", 0.3446, 0.4056, 0.3885]], "relaxed_in": "r²SCAN", "starting_structure": "a calculated one from the Materials Project"}, "values": {"conductivity_W_per_m_K": 1.6, "conductivity_by_axis_W_per_m_K": {"a": 1.9, "b": 1.2, "c": 1.6}, "principal_conductivities_W_per_m_K": [1.2, 1.5, 1.9], "isotopically_pure_conductivity_W_per_m_K": 1.6, "conductivity_in_100_nm_grains_W_per_m_K": 1.5, "conductivity_by_axis_within_one_100_nm_grain_W_per_m_K": {"a": 1.8, "b": 1.1, "c": 1.5}, "frequency_below_which_heat_is_carried_in_100_nm_grains_cm-1": {"50%": 67, "90%": 651}, "percent_of_heat_by_the_lowest_three_branches_in_100_nm_grains": 45, "lattice_thermal_diffusivity_mm2_per_s": 0.49, "isochoric_heat_capacity_MJ_per_m3_K": 3.18, "heat_carriers": {"median_free_path_nm": 3.5, "median_speed_km_per_s": 2.0, "median_lifetime_ps": 2.0, "percent_of_heat_capacity_that_carries_half_the_heat": 1.8}, "frequency_below_which_heat_is_carried_cm-1": {"50%": 60, "90%": 622}, "percent_of_heat_by_frequency_cm-1": {"0 to 100": 66, "100 to 200": 12, "200 to 300": 5, "300 to 400": 3, "400 to 500": 1, "500 to 600": 2, "600 to 700": 2, "700 to 800": 2, "800 to 900": 6, "over 900": 1}, "percent_of_heat_by_branch": {"1": 13, "2": 23, "3": 14, "4": 4, "5": 5, "6": 3, "7 to 72": 37}, "modes_that_carry_the_most_heat": [{"branch": 2, "at": "q = (0, 1/7, 0)", "equivalent_wavevectors": 2, "frequency_cm-1": 24, "speed_km_per_s": 2.8, "lifetime_ps": 22, "percent_of_heat": 3.4}, {"branch": 2, "at": "q = (1/9, 0, 0)", "equivalent_wavevectors": 2, "frequency_cm-1": 23, "speed_km_per_s": 2.8, "lifetime_ps": 20, "percent_of_heat": 2.8}, {"branch": 3, "at": "q = (0, 0, 1/5)", "equivalent_wavevectors": 2, "frequency_cm-1": 33, "speed_km_per_s": 4.4, "lifetime_ps": 9.2, "percent_of_heat": 2.6}, {"branch": 1, "at": "q = (0, 1/7, 1/5)", "equivalent_wavevectors": 4, "frequency_cm-1": 22, "speed_km_per_s": 2.5, "lifetime_ps": 9.9, "percent_of_heat": 1.9}, {"branch": 3, "at": "q = (1/9, 1/7, −1/5)", "equivalent_wavevectors": 4, "frequency_cm-1": 50, "speed_km_per_s": 4.1, "lifetime_ps": 3.4, "percent_of_heat": 1.8}, {"branch": 2, "at": "q = (1/9, 1/7, −1/5)", "equivalent_wavevectors": 4, "frequency_cm-1": 32, "speed_km_per_s": 2.7, "lifetime_ps": 7.1, "percent_of_heat": 1.6}, {"branch": 2, "at": "q = (0, 1/7, 1/5)", "equivalent_wavevectors": 4, "frequency_cm-1": 28, "speed_km_per_s": 2.5, "lifetime_ps": 7.5, "percent_of_heat": 1.4}, {"branch": 3, "at": "q = (1/9, 0, −1/5)", "equivalent_wavevectors": 2, "frequency_cm-1": 41, "speed_km_per_s": 4.6, "lifetime_ps": 4.0, "percent_of_heat": 1.4}], "heat_capacity_weighted_anharmonic_linewidth_percent_of_frequency": 7.0, "cubic_forces_at_classical_thermal_displacements_percent_of_harmonic": 21, "four_phonon_percent_of_heat_carrying_phonons_scattering": 13, "tunnelling_percent_of_conductivity": 37}, "ground_state": {"method": "r²SCAN", "program": "our DFT code", "energy_above_hull_meV_per_atom": 0, "magnetic_order": "none"}, "notes_on_the_results": {"notes": ["The direction of the lowest principal value lies along b.", "The conductivity would be 10% higher without four-phonon scattering, and unchanged in the relaxation-time approximation.", "Our own correction for the longest sound waves, which phono3py's mesh samples poorly, gives 8% of the conductivity.", "The grains' walls are taken to scatter every phonon. The conductivity in grains includes 0.59 W/(m K) of tunnelling, which was calculated again with the walls' scattering added to the modes' widths. The values by axis within one grain include tunnelling.", "Tunnelling isn't calculated again for the mean values without four-phonon scattering and with one isotope of each element, but is held at 0.59 W/(m K).", "By the fitted force constants, the lowest optical mode at Γ is 47 cm⁻¹, with 55% of its kinetic energy on W, 31% on O (14% on O4 and 13% on O3) and 13% on Lu; and the lowest mode of the waves that double the cell, at q = (0, 0, 1/2), is 30 cm⁻¹, moving the atoms mostly along b, with 54% of its kinetic energy on W, 25% on Lu and 20% on O. Under 40 cm⁻¹ the fit can be off by tens of cm⁻¹, and can hide a weak instability. A mode can be low because its atoms are heavy, so these shares needn't show which atom is held most loosely.", "At 600 K its phonons are strongly damped. Heat then also shifts their frequencies, which is left out, and can change the value by a third or more.", "A separate calculation of its harmonic spectrum, by frozen waves, found no imaginary mode at its own wavevectors.", "The remaining notes are on the crystal's structure and ground state.", "An estimate puts this formula's other structure higher. It rests on a stored DFT result in VASP's r²SCAN, shifted by a fit to the scale of our DFT code's r²SCAN. Only the shift depends on a structure that a learned potential relaxed."]}, "run_times": {"this_property": ["Drawing of randomly displaced supercells: 3 s on 4 vCPUs (AMD EPYC).", "Our DFT code, r²SCAN single point, 74 runs: from 10 s (96 atoms, 4 k-points) to 32 s (120 atoms, 6 k-points) on 16 vCPUs, summing to 22 min.", "Our DFT code, r²SCAN DFPT permittivity and Born charges with their ground state (24 atoms, 36 k-points, further k-points of its own for the field's response): 18 s on 16 vCPUs (AMD EPYC).", "phono3py and FourPhonon, phonon Boltzmann transport with three-phonon scattering and randomly sampled four-phonon processes, after a fit of force constants to given forces (24 atoms, 315 three-phonon q-points): 7.4 min on 16 vCPUs (AMD EPYC).", "Together these used 8.0 vCPU-hours."]}}